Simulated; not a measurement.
{"formula": "TiSnSe2", "space_group": "P-6m2", "property": "band gap", "method": {"name": "HSE06, without phonons or spin–orbit coupling", "program": "dft", "known_error": "In our tests HSE06 left no gap in two magnets that are measured to have one of about 1 eV or more."}, "notes": ["The calculation keeps the crystal's symmetry, so it could miss a gap that needs orbitals or charges to order, or atoms to pair.", "The remaining notes are on the crystal's structure and ground state.", "Without a U, r²SCAN can turn an insulating sulfide or selenide with moments into a metal, as r²SCAN did GaV₄S₈ in our tests, though most such metals had no gap in HSE06 either.", "r²SCAN can give a metal moments that are too large, or that the real one lacks, and can choose the wrong order."], "caution": "The crystal's structure or ground state is in some doubt; see the notes after the results.", "structure": {"cell": {"a": 3.501, "c": 9.012}, "sites": [["Ti", "1a", 0, 0, 0], ["Sn", "1d", "1/3", "2/3", 0.5], ["Se", "2h", "1/3", "2/3", 0.1752]], "relaxed_in": "r²SCAN", "starting_structure": "a calculated one from the Alexandria database"}, "values": {"band_gap_eV": 0.0, "sizes_of_the_largest_moments_within_atomic_spheres_μB": {"Ti": 0.56}}, "ground_state": {"method": "r²SCAN", "program": "dft", "energy_above_hull_meV_per_atom": 87, "band_gap_eV": 0.0, "band_gap_with_spin_orbit_eV": 0.0, "magnetic_order": "ferromagnetic", "kind_of_order_is_decided_in_this_method": false}, "notes_on_the_results": {"notes": ["Neither spin has a gap at the Fermi level in HSE06.", "The remaining notes are on the crystal's structure and ground state.", "The magnetic order is undecided, since the lowest states are too close to rank with confidence."]}, "run_times": {"this_property": ["HSE06 single point with band energies, 2 runs (4 atoms, 192 k-points, bands at 5 k-points, spin-polarised): 22 to 34 s each on 16 vCPUs.", "PBEsol+U single point, 2 runs (4 atoms, 32 k-points, spin-polarised): 6 to 8 s each on 4 vCPUs (Intel Xeon).", "PBEsol+U search for the lowest filling of the orbitals (4 atoms, 32 k-points, spin-polarised, light settings): 32 s on 4 vCPUs (Intel Xeon).", "Together these used 18 vCPU-minutes."]}}